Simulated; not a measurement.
{"reaction": "BH2(OSiMe3) → BH2 + OSiMe3", "what": "Loss of OSiMe3 from (trimethylsiloxy)borane as a radical, in the gas", "ligands": {"OSiMe3": "trimethylsiloxo"}, "about": "Each species is calculated as one uncharged molecule in vacuum, in its lowest form found, whatever its form in a real solid, liquid or vapour. Molecules are chosen to fill series, and some have never been made.", "series": ["Loss of OSiMe3 from MH2(OSiMe3) as a radical, in the gas", "Loss of X from BH2X as a radical, in the gas", "Loss of OSiMe3 from B(OSiMe3)Z2 as a radical, in the gas"], "method": {"program": "The DFT code, in Gaussian basis sets, with all electrons and scalar relativity (X2C).", "structures": "Shapes, conformers and spins were searched with the learned potential OrbMol-v2. The lowest few of each spin were then relaxed in PBE0-D3(BJ), which also gave the harmonic vibrations. That used x2c-TZVPPall on C and H, and the energies' basis on other atoms.", "energies": "Single points on those structures, each with a search for lower electronic states, in x2c-TZVPPall (quadruple zeta from K on) with added diffuse functions, and with no counterpoise correction. Open shells are unrestricted, and so is a singlet where that lowers it. Each species has the spin that is lowest in ωB97M-V, which is the main method. ωB97M(2) is a double hybrid.", "CCSD(T)": "On restricted Hartree–Fock orbitals, in x2c-TZVPPall, plus MP2's change on going to x2c-QZVPPall with added diffuse functions. Hf to Hg instead have cc-pwCVTZ-PP and cc-pwCVQZ-PP, with core potentials. The valence is correlated, with any shells just under it, and the rest is frozen. It isn't extrapolated to a complete basis.", "thermal_terms": "An ideal gas at 1 bar, of rigid rotors with PBE0-D3(BJ)'s unscaled harmonic vibrations. The entropy of modes under about 100 cm⁻¹ is damped by Grimme's formula. Only one conformer counts, so entropies and free energies of floppy molecules are rough. All the methods share these terms, and the spin–orbit shift.", "charges_and_bond_orders": "Intrinsic charges and spin populations come from the DFT code's own form of intrinsic atomic orbitals, and bond orders are Wiberg–Mayer indices in similar orbitals.", "spin_orbit_coupling": "Only degenerate radicals' first-order lowering is counted, from their PBE0 orbitals, or for a free atom from the DFT code's built-in PBE atom."}, "check_against_measurements": "This reaction counts as unchecked, as the check had too few cases like it. On 36 measured main-group bond enthalpies (nearly all to H, halogens or alkyls, and none of them to Ga or In), ωB97M-V is off by a mean of 10 kJ/mol (3.1%), and passes the marks that were set beforehand.", "check_of_the_search": "Of 139 random reactions that were searched again, with 2.5 times the effort and other random starts, 0 of 263 species and 2 of 32 saddles came out over 4 kJ/mol lower. The largest fall in a barrier was 41 kJ/mol (13%). The reaction enthalpies moved by a mean of 0.1 kJ/mol (0.04%). That leaves out 1 whose repeat hadn't ended.", "products_less_reactants": {"enthalpy_at_298_K_kJ_per_mol": {"ωB97M-V": 641.0, "PBE0-D3(BJ)": 620.1, "r²SCAN-D4": 606.9, "ωB97M(2)": 640.7, "CCSD(T)": 638.2}, "agreement": "The 5 values agree on its sign. They span 34 kJ/mol, or 5% of ωB97M-V's.", "its_parts_kJ_per_mol": {"ωB97M-V electronic energy": 661.3, "spin–orbit shift": -0.7, "PBE0-D3(BJ) zero-point energy": -25.6, "heating to 298 K": 6.0}, "PBE0-D3(BJ)_entropy_at_298_K_J_per_mol_K": 163, "ωB97M-V_Gibbs_energy_at_1_bar_kJ_per_mol": {"298 K": 593, "500 K": 558, "700 K": 524}, "D3(BJ)_dispersion's_part_of_PBE0's_value_kJ_per_mol": 6.3}, "the_broken_bond_in_PBE0-D3(BJ)": {"ligand": "OSiMe3", "distances_Å": {"B–O": 1.339}, "bond_order": 1.29, "relaxed_force_constant_N_per_m": 698, "ligand's_intrinsic_charge_e": -0.13, "ligand's_Bader_charge_e": -0.77, "electronic_energy_to_part_the_unrelaxed_fragments_kJ_per_mol": 644, "their_relaxation_afterwards_kJ_per_mol": {"the rest": -3, "the ligand": -2}}, "ceilings_on_the_rate": {"method": "A rough ceiling, as no path was searched: the equilibrium constant, times the rate at which the two products would rejoin if every collision of hard spheres 5 Å across did so, and at most kT/h. A barrier to rejoining, a change of spin or the need to line up makes the real rate lower, perhaps by powers of ten. It's the forward rate alone, in the high-pressure limit, so a small molecule at a reactor's pressure can be far slower, and a surface far faster. The rates aren't checked against measurements, and an error of 10 kJ/mol changes one 8-fold at 300 °C. The methods share their entropies, whose error can be tenfold too, and isn't in the spread.", "200 °C": {"log10_of_the_rate_per_s": {"ωB97M-V": -52.1, "PBE0-D3(BJ)": -49.8, "r²SCAN-D4": -48.3, "ωB97M(2)": -52.1, "CCSD(T)": -51.8}, "spread_across_methods_in_powers_of_ten": 3.8, "in_ωB97M-V": {"set_by": "the products' parting", "ΔH_kJ_per_mol": 642, "log10_of_the_prefactor_of_exp(−ΔH/RT)_per_s": 18.8}}, "300 °C": {"log10_of_the_rate_per_s": {"ωB97M-V": -39.7, "PBE0-D3(BJ)": -37.8, "r²SCAN-D4": -36.6, "ωB97M(2)": -39.7, "CCSD(T)": -39.5}, "spread_across_methods_in_powers_of_ten": 3.1, "in_ωB97M-V": {"set_by": "the products' parting", "ΔH_kJ_per_mol": 642, "log10_of_the_prefactor_of_exp(−ΔH/RT)_per_s": 18.8}}, "400 °C": {"log10_of_the_rate_per_s": {"ωB97M-V": -31.1, "PBE0-D3(BJ)": -29.4, "r²SCAN-D4": -28.4, "ωB97M(2)": -31.0, "CCSD(T)": -30.8}, "spread_across_methods_in_powers_of_ten": 2.6, "in_ωB97M-V": {"set_by": "the products' parting", "ΔH_kJ_per_mol": 642, "log10_of_the_prefactor_of_exp(−ΔH/RT)_per_s": 18.7}}}, "species": [{"species": "BH2(OSiMe3)", "name": "(trimethylsiloxy)borane", "formula": "C3H11BOSi", "spin": "singlet", "starts_relaxed": {"by the learned potential": 32, "by DFT, until clearly higher": 3}, "in_PBE0-D3(BJ)": {"bonds_to_the_centre": [{"ligand": "H", "count": 2, "distances_Å": {"B–H": 1.2}, "bond_order": 0.96, "relaxed_force_constant_N_per_m": 362, "ligand's_intrinsic_charge_e": 0.0}, {"ligand": "OSiMe3", "count": 1, "distances_Å": {"B–O": 1.339}, "bond_order": 1.29, "relaxed_force_constant_N_per_m": 698, "ligand's_intrinsic_charge_e": -0.13}], "angles_degrees": {"H–B–H": [121], "H–B–O": [118, 121]}, "centre's_charge_e": {"intrinsic": 0.17, "Bader": 2.06}, "dipole_moment_D": 1.83, "highest_filled_level_eV": -7.95, "orbital_gap_eV": 7.49, "zero_point_energy_kJ_per_mol": 358.8, "entropy_at_298_K_J_per_mol_K": 399, "strongest_harmonic_infrared_bands_[cm⁻¹,km/mol]": [[864, 209], [878, 184], [1409, 434], [2524, 144], [2608, 215]], "atoms_Å": "B 0.000 0.000 0.000; H -0.400 0.950 -0.615; H 0.747 -0.798 -0.507; C -1.772 -1.990 2.931; Si -0.114 -1.284 2.466; C 0.649 -0.356 3.887; C 1.031 -2.614 1.840; O -0.405 -0.153 1.268; H -2.229 -2.508 2.085; H -2.455 -1.201 3.252; H -1.674 -2.707 3.750; H 1.608 0.081 3.601; H 0.823 -1.020 4.737; H -0.005 0.453 4.219; H 1.216 -3.348 2.629; H 1.995 -2.203 1.533; H 0.605 -3.142 0.985"}}, {"species": "BH2", "name": "boron dihydride", "formula": "H2B", "spin": "doublet", "⟨S²⟩_in_ωB97M-V": 0.751, "starts_relaxed": {"by the learned potential": 8, "by DFT, until clearly higher": 3}, "in_PBE0-D3(BJ)": {"bonds_to_the_centre": [{"ligand": "H", "count": 2, "distances_Å": {"B–H": 1.191}, "bond_order": 1.0, "relaxed_force_constant_N_per_m": 385, "ligand's_intrinsic_charge_e": 0.03}], "angles_degrees": {"H–B–H": [129]}, "centre's_charge_e": {"intrinsic": -0.07, "Bader": 1.27}, "centre's_intrinsic_spin_population": 1.02, "dipole_moment_D": 0.5, "highest_filled_level_eV": -6.16, "orbital_gap_eV": 3.82, "zero_point_energy_kJ_per_mol": 37.8, "entropy_at_298_K_J_per_mol_K": 194, "strongest_harmonic_infrared_bands_[cm⁻¹,km/mol]": [[978, 8], [2583, 14], [2755, 93]], "atoms_Å": "B 0.000 0.000 0.000; H -1.164 -0.142 0.206; H 0.718 -0.601 -0.736"}}, {"species": "OSiMe3", "name": "trimethylsiloxyl radical", "formula": "C3H9OSi", "smiles": "C[Si](C)(C)[O]", "spin": "doublet", "⟨S²⟩_in_ωB97M-V": 0.754}], "run_times": ["search over shapes, conformers and spins, with the learned potential OrbMol-v2, 3 runs (3 to 17 atoms): 11 to 46 s each on 4 vCPUs (AMD EPYC).", "PBE0-D3(BJ) relaxations and vibrations, in the DFT code (17 atoms): 92 s on 8 vCPUs (AMD EPYC).", "single points in four functionals, with PBE0's charges and bond orders, in the DFT code (17 atoms): 78 s on 8 vCPUs (AMD EPYC).", "PBE0-D3(BJ) relaxations and vibrations, in the DFT code, 2 runs (3 to 14 atoms): 30 to 65 s each on 4 vCPUs (AMD EPYC).", "single points in four functionals, with PBE0's charges and bond orders, in the DFT code, 2 runs (3 to 14 atoms): 19 to 90 s each on 4 vCPUs (AMD EPYC).", "CCSD(T) in a triple-zeta basis, and MP2 in a quadruple-zeta one, in the DFT code, 2 runs (14 to 17 atoms): 77 to 172 s each on 16 vCPUs (AMD EPYC).", "CCSD(T) in a triple-zeta basis, and MP2 in a quadruple-zeta one, in the DFT code (3 atoms): 8 s on 4 vCPUs (AMD EPYC).", "PBE0-D3(BJ) single points of the two unrelaxed fragments, in the DFT code (14 atoms): 11 s on 4 vCPUs (AMD EPYC)."]}